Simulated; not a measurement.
{"formula": "Ba2Ti6O13", "space_group": "C2/m", "property": "a calculation that gave no result", "of": {"calculation": "a search for hops in a learned potential", "settings": {"ion": "O", "by": "interstitial"}}, "method": {"name": "a search for hops in a learned potential, for the crystal as relaxed in r²SCAN+U (U = 1.4 eV on Ti)", "program": "UPET 0.3.1, and the DFT code"}, "notes": ["The remaining notes are on the crystal's structure and ground state.", "r²SCAN+U can choose the wrong magnetic order, or give one to a crystal that really has none.", "A U can give moments to a compound with one d electron that really has none, as it does the metal SrVO₃, and VO₂, whose ions really pair."], "structure": {"cell": {"a": 15.175, "b": 3.954, "c": 9.088, "beta": 98.41}, "sites": [["Ba", "4i", 0.4492, 0, 0.2246], ["Ti", "4i", 0.1207, 0, 0.0991], ["Ti", "4i", 0.1689, 0, 0.4435], ["Ti", "4i", 0.2471, 0, 0.7787], ["O", "2a", 0, 0, 0], ["O", "4i", 0.0709, 0, 0.301], ["O", "4i", 0.13, 0, 0.6201], ["O", "4i", 0.1696, 0, 0.9201], ["O", "4i", 0.2358, 0, 0.2461], ["O", "4i", 0.2996, 0, 0.57], ["O", "4i", 0.3754, 0, 0.8896]], "relaxed_in": "r²SCAN+U (U = 1.4 eV on Ti)", "starting_structure": "a calculated one from the Materials Project"}, "ground_state": {"method": "r²SCAN+U", "program": "dft", "energy_above_hull_meV_per_atom": 0, "magnetic_order": "antiferromagnetic"}, "notes_on_the_results": {"notes": ["No barrier is given for interstitial O, since the search in the learned potential failed to reach the saddle of a hop that may decide the barrier. So DFT had no sound path to calculate. The search ran in the learned potential PET-OMat, in a supercell of 84 atoms that repeats every 9.6 Å, with the crystal's lattice held. The interstitial and its saddles were then relaxed again in a cell of 252 atoms (12.8 Å), whose energies are given. The potential has no notion of charge. The interstitial is at (0.03, 0.45, 0.49), with 1 Ti at 1.72 Å (1 atom of Ti has moved 1.1 Å). Energies are counted from the interstitial's lowest form. The lowest hops are one in which 2 atoms move, but not in step, by 2.82 and 2.50 Å, with its saddle at 1.38 eV; one in which 2 atoms move together, by 4.41 and 2.72 Å, at 1.62 eV; one in which 2 atoms move together, by 2.90 and 2.59 Å, at 1.92 eV; one in which 2 atoms move, but not in step, by 4.62 and 4.60 Å, at 2.05 eV; one of 3.95 Å along b, at 2.05 eV. Of 15 candidate hops, 6 were followed to a saddle. As the potential relaxes them, without DFT, the hops that it followed to a saddle cross the crystal along b at 1.38 eV, which is at best an upper limit. That figure doesn't count as a value. As the potential relaxes it, a form of the interstitial has equivalent places 0.4 Å apart, which the search counts as one. No saddle was sought for the step between them, so if the path needs that step, the barrier may be higher. Halfway along, and roughly relaxed by the potential in the smaller cell, one hop whose saddle wasn't reached lies at 0.40 eV. The search broke down there, so that is no result. Its band had its highest image at 5.41 eV when given up, which is no result either. Every barrier, place, length and energy here, but the perfect crystal's, comes from structures that the learned potential relaxed and DFT didn't. Fixed settings of the search for hops, unless a run says otherwise: BFGS relaxes the defect's forms to 0.015 eV/Å or for 150 steps, whichever comes first. Each hop is first relaxed halfway along, in up to 5 of the roomiest ways past the atoms in between. Only hops that may bear on a barrier, and a few more, get a band, by one of those ways. Another way gets one only if its middle lies below that band's top, so a lower way can be missed. A band starts with 5 to 9 images between its ends, and has springs of 1 eV/Å² and the improved tangent. FIRE moves it to 0.3 eV/Å or for 25 steps, and then, with its top image climbing and looser limits for the others, to 0.04 eV/Å or for 80 steps. A band that passes a resting place is split there. A top image that hasn't settled is then moved on its own, by BFGS. A hop is given up if its ends relax to other places, if over 0.12 eV/Å is left on its top image, or if an atom jumps over 2.2 Å between images. In a larger cell BFGS relaxes each form and saddle to 0.01 eV/Å or for 110 steps, with a saddle kept from moving along its band. Any band still running 120 minutes into the search is stopped, and so is any relaxation at 180 minutes. Within one search, any second potential only recalculates the energies, with no atom moved, and its figures aren't given here."]}, "run_times": {"this_calculation": ["The learned potential PET-OMat, relaxations and nudged elastic bands for an interstitial's hops, then single points of the smaller cell in MACE-MPA-0 (85 atoms, at least 6 paths, minima and saddles relaxed again with 253 atoms): 65 min on 16 vCPUs (Intel Xeon)."]}}